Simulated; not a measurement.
{"fragment": "O3", "formula": "O3", "covered_by": "PF3*, 3 in the cell, or 3.0 a nm²", "face": "Rh(111)", "about": "Part of a network of reactions for the thermal atomic layer deposition of Rh on itself. The slab was cut from the crystal at rev-vdW-DF2's lattice (a = 3.811 Å), and is 6.6 Å thick, with its lowest 50% of atoms held. In rev-vdW-DF2's tests of this slab with Cl, CO and an adatom, a finer k-mesh than the energies' moved an energy of adsorption by up to 0.01 eV (0.6%), a wider cell (where the site was the same) by 0.04 eV (2.1%), and more held layers by 0.06 eV (3.0%), where the percentages are of those energies' mean size. The clean slab has no moment in rev-vdW-DF2, but r²SCAN+rVV10 has a magnetic state that is 3 meV an atom lower, which isn't used.", "method": "Plane-wave PAW DFT in our DFT code. rev-vdW-DF2 made the structures and vibrations, from starts that learned potentials proposed, and r²SCAN+rVV10, optB88-vdW and RPBE are single points on those structures. optB88-vdW is close kin to rev-vdW-DF2, so their agreement shows little. RPBE has no dispersion, so it binds large fragments too weakly, to the slab and to each other. A star marks what is adsorbed. Energies are electronic, with no zero-point energy unless they say so. PET-MAD ran with D3 dispersion. The slab is Rh64, with its lowest 32 atoms held, in a cell of 1.01 nm² by 25 Å, with a dipole correction. Its k-mesh is 2×2 shifted for structures and 3×3 shifted for energies, which are extrapolated from a Gaussian smearing of 0.2 eV. Each energy had a search for lower electronic states. rev-vdW-DF2's also tested for a magnet, and the other methods have spin only where it found one. In a bond or a structure the slab's atoms are marked (s) and the layer's (l), and z is from the slab's highest atom under the layer alone. Atoms count as bonded within 1.22 times the sum of their covalent radii plus 0.1 Å, and hollows of different stacking aren't told apart. Wavenumbers are with the slab held still, so by the reduced mass the stretch of a bond to one of its atoms is too low, by up to about half where that atom is much the lighter. The layer is held still too, so the stretch of a heavy atom's bond to one of its light atoms can be several times too low. The layer's copies are spectators, and whatever the equation names is added to them. Every structure has that same count, which stay whole on the slab but are arranged anew, and its energy is taken against the layer alone, as its own search arranged it, which needn't be the lowest way. What is added can squeeze the spectators into the rest of a small cell, which can cost more than on a wide face at this coverage. Only a metal atom that is added, bare or in a complex, may bond to spectators, and not if one of its ligands is their like. Any other bond to one counts as another species, and so as another step. Whether such a layer would form, or last at a process's temperature, isn't tested here.", "the_layer_alone_in_rev-vdW-DF2": {"copies_by_their_bonds": {"P to 1 Rh": 3}}, "known_errors": ["Against 9 binding energies of H, O and small molecules on Ru, Rh and Ir, derived from measurements, the mean absolute error was 0.33 eV (29% of the mean size) in rev-vdW-DF2, 0.49 (43%) in r²SCAN+rVV10, 0.33 (29%) in optB88-vdW and 0.29 (25%) in RPBE. In rev-vdW-DF2, all of them were too strong. RPBE's error is mostly that of NH₃ and two alkanes, which it binds too weakly or not at all. In rev-vdW-DF2, 7 differences between them of over 0.2 eV (0.61 on average) were 25% off, and 100% had the right sign. So rev-vdW-DF2 missed our pass mark (0.2 eV and 25%, with differences under 50% off and 85% right in sign). Trends between faces are barely tested. No measured case had a halogen, a precursor or a large ligand, or was on Mo or a compound.", "That check is of clean faces. Among spectators only two values were checked, water's binding among O on Ru and CO's barrier to burning among O on Rh (with 0.44 of a layer, against the measured 0.5), and the mean absolute error was 0.18 eV (20% of the mean size) in rev-vdW-DF2, 0.33 (37%) in r²SCAN+rVV10, 0.18 (21%) in optB88-vdW and 0.27 (30%) in RPBE. These are too few for a pass.", "A lower arrangement may exist. A fragment that is no step's reactant has seldom had such a start.", "Of 161 random states and tops on covered faces, a search twice as long from another seed found one lower by over 0.1 eV for 29 (18%), by 1.12 eV at most, and only a higher one for 25. It found one for 1 of the 2 that had none.", "In 14 random cases with no spin in the narrower cells, VASP's r²SCAN+rVV10 gave the saddles' heights over their two ends within 0.008 eV of this program's on average (1.0% of their mean size), and 0.04 eV at worst."], "search": "The learned potential PET-MAD relaxed 56 starts, and then 32 changes to the lowest. The starts brought the free molecule down onto the layer or into a hole in it, or took its poses from the clean face, so a lower form may lie behind a barrier. Some were set aside, as it broke up (29 starts). Another learned potential relaxed the lowest again. DFT relaxed 6 of the proposed structures.", "reaction": "O3(g) → O3*", "its_energy_eV": {"covered": {"rev-vdW-DF2": -0.16, "r²SCAN+rVV10": -0.19, "optB88-vdW": -0.22, "RPBE": 0.01, "range": "0.23 eV, 159% of their mean size (0.06 eV without RPBE)", "signs": "too near zero to tell"}}, "entrance": "PET-MAD pressed the molecule through the layer onto the slab and lifted it off in several ways, and DFT relaxed only the highest point of the lowest one or two, with the height of its centre held and springs that keep its bonds from stretching far, which can raise it. A point whose layer then moved by over 0.8 Å is passed over, so the easiest way in may be lower. It lay 4.4 Å from the slab, and at -0.19 eV against the free molecule in rev-vdW-DF2. So no clear barrier over the gas was seen, but the potential may hide one further in. The layer moved by up to 0.6 Å in that relaxation, so a point further in may lie higher.", "in_rev-vdW-DF2": {"bonded": "it lies clear of the slab", "bonds_to_the_slab_Å": "none, and the nearest contact is 5.26 Å", "own_bonds_Å": {"O1–O2": 1.28, "O2–O3": 1.28}, "bader_charge_e": -0.12, "bader_charges_e": {"O1": -0.16, "O2": 0.2, "O3": -0.17}, "work_function_eV": {"the_layer_alone": 5.61, "with_it": 6.01}, "wavenumbers_cm-1": "22 33 38 47 52 64 694 1021 1118", "to_the_nearest_spectators_Å": ["O3–F(l) 2.92", "O1–F(l) 3.10", "O3–F(l) 3.28"], "structure_Å": "O1 0.00 0.00 5.48; O2 0.18 -1.24 5.74; O3 0.91 -1.92 4.93; F(l) 1.86 -3.77 2.88; F(l) -1.33 -1.14 2.92; F(l) 2.05 0.38 2.88"}, "notes": ["On the clean face it relaxed to O2* + O*."], "doubts": ["Some of these results are doubtful; see the notes after them."], "notes_on_the_results": {"doubts": ["In rev-vdW-DF2 5 of 6 starts of O3* didn't stay as they were. The lowest of those became O2* + O*, 4.79 eV below the given state, which may be short-lived.", "On PET-MAD 29 of 56 starts of O3* broke up, so it may split where it reaches the slab, as most of those starts put it in a ready hole in the layer. Its state is only the lowest that stayed whole."]}, "run_times": ["a search for a fragment's layers with the learned potential PET-MAD (96 atoms): 1,648 s on 16 vCPUs (AMD EPYC).", "anneals by molecular dynamics, and relaxations with a learned potential, and not DFT (76 atoms): 96 s on one shared H100.", "relaxations with a learned potential, and not DFT, 2 runs (76 to 79 atoms): 1 to 2 s each on one shared H100.", "rev-vdW-DF2 relaxation of a slab in our DFT code, 15 runs (76 to 79 atoms): 60 to 733 s each on 16 vCPUs (AMD EPYC, Intel Xeon).", "rev-vdW-DF2 single point on a slab in our DFT code, with a search for lower electronic states, 6 runs (76 to 79 atoms): 34 to 1,742 s each on 16 vCPUs (AMD EPYC, Intel Xeon).", "a search for a fragment's poses with the learned potential PET-MAD (67 atoms): 278 s on 16 vCPUs (AMD EPYC).", "a search for a fragment's poses among spectators with the learned potential PET-MAD (79 atoms): 929 s on 16 vCPUs (Intel Xeon).", "r²SCAN+rVV10 single point on a slab in our DFT code, with a search for lower electronic states, 4 runs (76 to 79 atoms): 117 to 249 s each on 16 vCPUs (AMD EPYC, Intel Xeon).", "optB88-vdW single point on a slab in our DFT code, with a search for lower electronic states, 4 runs (76 to 79 atoms): 39 to 82 s each on 16 vCPUs (AMD EPYC).", "RPBE single point on a slab in our DFT code, with a search for lower electronic states, 4 runs (76 to 79 atoms): 44 to 140 s each on 16 vCPUs (AMD EPYC, Intel Xeon).", "rev-vdW-DF2 relaxation with a molecule's height held in our DFT code, with the learned potential PET-MAD choosing the steps, 2 runs (79 atoms): 168 to 227 s each on 16 vCPUs (Intel Xeon).", "rev-vdW-DF2 force constants of an adsorbate by finite differences in our DFT code (79 atoms): 881 s on 16 vCPUs (Intel Xeon)."]}